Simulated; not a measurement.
{"material": "amorphous Si₆₆Ba₂₀La₈Al₆ oxynitride with 17% N", "family": "silicate glasses and oxynitrides", "design": {"base": "Si", "second": "La", "second_percent": 8, "third": "Ba", "third_percent": 20, "fourth": "Al", "fourth_percent": 6, "nitrogen": 17}, "nominal_atomic_percent": {"Al": 2.31, "Ba": 7.71, "La": 3.08, "N": 10.45, "O": 51.01, "Si": 25.44}, "method": "One cell of this glass, which learned potentials quenched from the melt and DFT then relaxed. One cell's values scatter about the glass's. Springs kept the hot anions from pairing. So fast a quench leaves more disorder than a real glass has, and the composition may really crystallise or unmix. VASP then calculated the cells in r²SCAN+rVV10 at one k-point, without spin. A cell counts as relaxed if no force is over 0.15 eV/Å. A learned potential proposes how the ions follow a strain or a field, and directions in which it slides are pinned. That can leave one cell's modulus a fifth too high. The moduli are Voigt's averages, an upper bound. Neighbours are counted within 1.32 times the cation's usual distance to its three nearest anions, and their means are over the cations. The mean bond length averages each kind of bond's median. The formation energy is from the elements' crystals and molecules, whose runs had their own cutoff and k-meshes, with no correction. The electrons' responses are plain r²SCAN's. The spectrum is of independent electrons on a finer mesh, with the empty bands raised by HSE06's shift. Tauc's line is fitted where α is 30,000 to 200,000 per cm, and no gap is given where it ends well below the cells' lowest transitions. The index is at 633 nm, from ε∞ in a finite field, with that spectrum's dispersion.", "check_against_measurements": {"summary": "Against measurements on dense films and bulk glasses of oxides and oxynitrides, this method's mean error, and its root-mean-square error in a change, were: density 1% low and 5% (45 cases); Young's modulus 18% low and 21% (29 cases); index 1% high and 3% (34 cases); dielectric constant κ 3% low and 37% (76 cases); Tauc gap 13% low and 23% (31 cases, and 1 with no value). Over amorphous materials of all sorts, they were 1% high and 2% for 50 bond lengths, and 1% high and 13% for 53 coordination numbers. No formation energy or thermal conductivity was compared.", "properties": {"density": {"bar": "met", "least_change_taken_as_resolved": "12%"}, "Young's modulus": {"bar": "missed, with an error in a change of 21% (23% among films), against a bar of 11% and 64% for predicting no change", "least_change_taken_as_resolved": "26%"}, "refractive index": {"bar": "missed, with an error in a change of 4.1% among films, against a bar of 3.5% and 19% for predicting no change", "least_change_taken_as_resolved": "7%"}, "dielectric constant κ": {"bar": "missed, with an error in a change of 37% (45% among films), against a bar of 15% and 90% for predicting no change", "least_change_taken_as_resolved": "45%"}, "Tauc gap": {"bar": "missed, with an error in a change of 23%, against a bar of 9% and 39% for predicting no change", "least_change_taken_as_resolved": "26%"}, "mean bond length": {"bar": "missed, with an error in a change of 2.7% among films, against a bar of 2% and 22% for predicting no change", "least_change_taken_as_resolved": "4%"}, "mean coordination number": {"bar": "missed, with an error in a change of 13% (15% among films), against a bar of 10% and 69% for predicting no change", "least_change_taken_as_resolved": "17%"}}}, "atoms_in_the_cell": {"Al": 2, "Ba": 8, "La": 3, "N": 11, "O": 51, "Si": 26}, "density_g_per_cm3": 3.73, "youngs_modulus_gpa": 76.657, "mean_coordination": 5.154, "mean_bond_length_angstrom": 2.164, "formation_energy_ev_per_atom": -2.794, "static_dielectric_constant": 9.277, "refractive_index": 1.714, "tauc_gap_ev": 5.415, "bulk_modulus_gpa": 61.277, "shear_modulus_gpa": 29.677, "electronic_dielectric_constant": 2.885, "hse06_gap_between_levels_at_gamma_ev": 4.789, "failures": [], "structure_from_the_learned_potential": {"cubic_cell_side_angstrom": 11.331, "positions_angstrom": {"Al": [[5.503, 0.148, 5.388], [4.588, 9.251, 10.533]], "Ba": [[4.866, 4.426, 4.686], [1.148, 2.754, 7.576], [2.549, 9.768, 6.924], [4.292, 5.838, 9.433], [9.75, 10.847, 7.796], [5.208, 0.171, 2.127], [0.886, 8.862, 0.018], [8.969, 5.689, 2.896]], "La": [[8.247, 4.703, 7.213], [9.818, 6.905, 9.786], [7.831, 0.644, 10.9]], "N": [[4.53, 8.829, 2.525], [11.111, 3.948, 11.192], [5.819, 0.063, 7.187], [11.128, 9.149, 5.918], [0.622, 1.63, 0.957], [10.09, 10.914, 0.536], [0.145, 7.001, 4.115], [0.919, 0.021, 9.906], [2.566, 5.555, 3.885], [5.201, 8.577, 7.359], [9.353, 7.523, 7.455]], "O": [[0.421, 6.529, 6.79], [0.215, 8.529, 8.586], [0.575, 4.375, 5.222], [7.768, 1.349, 8.676], [5.382, 2.522, 8.487], [7.636, 9.443, 6.45], [5.043, 7.426, 4.883], [7.074, 0.447, 4.674], [3.404, 8.334, 0.059], [2.514, 2.962, 4.409], [2.826, 11.218, 0.507], [9.001, 7.993, 4.686], [8.807, 5.779, 0.317], [7.199, 9.851, 8.932], [4.524, 6.422, 1.19], [2.135, 7.504, 2.098], [6.985, 2.483, 6.394], [5.725, 7.929, 10.034], [9.901, 0.623, 3.076], [4.577, 10.09, 4.879], [0.68, 3.843, 2.627], [6.126, 9.969, 11.257], [2.223, 0.854, 5.974], [0.917, 10.747, 2.09], [3.483, 10.203, 9.551], [4.203, 3.458, 10.677], [4.542, 1.485, 4.76], [1.826, 4.455, 9.263], [9.716, 3.001, 1.902], [8.381, 3.373, 10.682], [0.669, 6.412, 10.664], [3.201, 1.428, 9.517], [2.28, 4.594, 0.532], [6.303, 4.905, 0.164], [10.164, 1.647, 10.119], [8.44, 8.479, 10.738], [3.047, 2.104, 1.425], [7.669, 5.505, 9.305], [5.564, 1.23, 10.851], [4.579, 3.989, 1.884], [2.649, 8.273, 4.525], [2.612, 0.608, 3.242], [10.048, 3.97, 8.662], [4.995, 5.772, 6.973], [9.323, 1.286, 6.156], [8.352, 2.602, 4.045], [7.645, 1.331, 1.771], [9.627, 5.371, 5.521], [10.405, 9.359, 3.028], [6.503, 5.433, 2.834], [7.148, 6.836, 6.203]], "Si": [[1.95, 0.749, 1.702], [8.336, 7.974, 6.195], [3.697, 7.782, 1.563], [6.994, 8.904, 10.288], [5.567, 5.263, 1.581], [1.162, 4.882, 10.657], [4.252, 8.67, 4.143], [3.447, 3.506, 0.811], [6.494, 1.534, 7.741], [6.35, 9.777, 7.489], [2.91, 1.382, 4.637], [2.561, 0.074, 10.198], [7.762, 4.91, 10.821], [1.607, 4.222, 3.929], [5.507, 7.211, 6.449], [8.026, 1.596, 5.318], [8.864, 1.825, 2.676], [11.177, 5.83, 5.434], [10.611, 10.774, 2.171], [1.87, 7.055, 3.677], [11.275, 3.111, 1.371], [11.0, 7.986, 7.167], [11.171, 0.647, 11.057], [10.575, 8.531, 4.444], [4.648, 2.097, 9.898], [9.944, 3.291, 10.122]]}}, "structure_relaxed_by_dft": {"cubic_cell_side_angstrom": 11.333, "positions_angstrom": {"Al": [[5.506, 0.155, 5.386], [4.587, 9.243, 10.529]], "Ba": [[4.872, 4.402, 4.698], [1.1, 2.791, 7.557], [2.547, 9.787, 6.909], [4.296, 5.847, 9.436], [9.778, 10.862, 7.825], [5.21, 0.158, 2.118], [0.899, 8.858, 0.03], [8.992, 5.689, 2.884]], "La": [[8.238, 4.715, 7.215], [9.825, 6.92, 9.786], [7.824, 0.644, 10.908]], "N": [[4.526, 8.83, 2.52], [11.114, 3.944, 11.187], [5.822, 0.064, 7.188], [11.143, 9.153, 5.924], [0.624, 1.631, 0.952], [10.093, 10.918, 0.533], [0.15, 7.003, 4.116], [0.906, 0.017, 9.895], [2.576, 5.558, 3.895], [5.201, 8.574, 7.371], [9.366, 7.54, 7.466]], "O": [[0.42, 6.53, 6.792], [0.239, 8.529, 8.595], [0.576, 4.382, 5.216], [7.772, 1.346, 8.686], [5.38, 2.522, 8.485], [7.635, 9.446, 6.456], [5.051, 7.436, 4.884], [7.078, 0.458, 4.675], [3.41, 8.313, 0.049], [2.511, 2.963, 4.401], [2.815, 11.206, 0.494], [9.013, 7.998, 4.7], [8.806, 5.794, 0.314], [7.2, 9.857, 8.939], [4.539, 6.416, 1.2], [2.139, 7.501, 2.099], [6.995, 2.483, 6.403], [5.743, 7.924, 10.049], [9.905, 0.623, 3.079], [4.582, 10.102, 4.872], [0.679, 3.851, 2.624], [6.123, 9.974, 11.262], [2.207, 0.86, 5.975], [0.913, 10.751, 2.081], [3.469, 10.184, 9.549], [4.202, 3.458, 10.677], [4.536, 1.489, 4.766], [1.826, 4.476, 9.26], [9.719, 2.997, 1.893], [8.379, 3.382, 10.686], [0.648, 6.417, 10.689], [3.201, 1.417, 9.512], [2.277, 4.596, 0.532], [6.303, 4.893, 0.172], [10.157, 1.646, 10.129], [8.459, 8.507, 10.742], [3.054, 2.091, 1.409], [7.652, 5.507, 9.306], [5.558, 1.224, 10.852], [4.571, 3.983, 1.89], [2.655, 8.279, 4.528], [2.609, 0.61, 3.239], [10.041, 3.969, 8.659], [4.997, 5.764, 6.972], [9.336, 1.283, 6.166], [8.367, 2.606, 4.051], [7.643, 1.334, 1.778], [9.624, 5.374, 5.526], [10.412, 9.357, 3.03], [6.514, 5.405, 2.851], [7.153, 6.835, 6.21]], "Si": [[1.951, 0.746, 1.695], [8.342, 7.979, 6.207], [3.702, 7.773, 1.561], [7.003, 8.912, 10.297], [5.573, 5.249, 1.594], [1.156, 4.887, 10.661], [4.258, 8.677, 4.141], [3.442, 3.504, 0.81], [6.498, 1.531, 7.746], [6.349, 9.781, 7.495], [2.902, 1.385, 4.635], [2.552, 0.064, 10.186], [7.756, 4.917, 10.823], [1.61, 4.227, 3.924], [5.51, 7.211, 6.451], [8.038, 1.599, 5.325], [8.87, 1.828, 2.679], [11.177, 5.836, 5.431], [10.607, 10.772, 2.171], [1.878, 7.055, 3.684], [11.282, 3.115, 1.365], [11.012, 7.995, 7.174], [11.172, 0.647, 11.056], [10.587, 8.537, 4.448], [4.643, 2.096, 9.897], [9.941, 3.291, 10.125]]}}, "run_times": ["melt and quench on the learned potential PET-MAD-S 1.6 (with VASP's single points, to correct its pressure), 6 runs (99 to 101 atoms): 7,396 to 8,156 s each on 4 vCPUs (AMD EPYC).", "r²SCAN+rVV10 relaxation in VASP, 6 runs (99 to 101 atoms): 236 to 868 s each on 16 vCPUs (AMD EPYC, Intel Xeon).", "r²SCAN response to a field in VASP, 4 runs (99 to 101 atoms): 1,182 to 3,063 s each on 16 vCPUs (AMD EPYC, Intel Xeon).", "r²SCAN+rVV10 force constants in VASP, 4 runs (99 to 101 atoms): 620 to 757 s each on 16 vCPUs (AMD EPYC, Intel Xeon).", "r²SCAN+rVV10 elastic constants in VASP, 6 runs (99 to 101 atoms): 890 to 1,211 s each on 16 vCPUs (AMD EPYC, Intel Xeon).", "HSE06 levels in VASP, 4 runs (99 to 101 atoms): 187 to 277 s each on 16 vCPUs (AMD EPYC).", "r²SCAN optical spectrum in VASP, 4 runs (99 to 101 atoms): 623 to 961 s each on 16 vCPUs (AMD EPYC, Intel Xeon)."]}